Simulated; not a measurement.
{"formula": "KZrF5", "space_group": "P-1", "property": "band gap", "method": {"name": "HSE06, without phonons or spin–orbit coupling, but for the values that name the coupling", "program": "dft"}, "notes": ["Coordinates of k are in the reciprocal axes of the conventional cell."], "structure": {"cell": {"a": 7.367, "b": 8.462, "c": 10.668, "alpha": 75.66, "beta": 72.06, "gamma": 66.34}, "sites": [["K", "2i", 0.2145, 0.0057, 0.2711], ["K", "2i", 0.2459, 0.6521, 0.5709], ["K", "2i", 0.2763, 0.314, 0.928], ["Zr", "2i", 0.2177, 0.5273, 0.244], ["Zr", "2i", 0.2418, 0.8342, 0.9313], ["Zr", "2i", 0.2658, 0.1595, 0.5811], ["F", "2i", 0.0779, 0.7367, 0.3609], ["F", "2i", 0.0925, 0.0562, 0.0391], ["F", "2i", 0.1113, 0.3865, 0.699], ["F", "2i", 0.1278, 0.6296, 0.0538], ["F", "2i", 0.1541, 0.3349, 0.2109], ["F", "2i", 0.1653, 0.0033, 0.5301], ["F", "2i", 0.1672, 0.3705, 0.4379], ["F", "2i", 0.1862, 0.057, 0.7795], ["F", "2i", 0.1895, 0.7494, 0.7944], ["F", "2i", 0.3218, 0.74, 0.1241], ["F", "2i", 0.4369, 0.5037, 0.3267], ["F", "2i", 0.4673, 0.923, 0.9036], ["F", "2i", 0.4803, 0.2245, 0.61], ["F", "2i", 0.4905, 0.3885, 0.1113], ["F", "2i", 0.4872, 0.0959, 0.396]], "relaxed_in": "r²SCAN", "starting_structure": "a measured one from the Crystallography Open Database"}, "values": {"band_gap_eV": 8.1, "gap_type": "direct", "valence_top_at": "zone-boundary point k = (0, 0.5, 0)", "conduction_bottom_at": "zone-boundary point k = (0, 0.5, 0)", "least_direct_gap_eV": 8.1, "band_gap_with_spin_orbit_eV": 8.1}, "ground_state": {"method": "r²SCAN", "program": "dft", "energy_above_hull_meV_per_atom": 0, "band_gap_eV": 6.54, "magnetic_order": "none"}, "notes_on_the_results": {"notes": ["The valence bands are as high at the zone-boundary point k = (0, 0.5, 0.5), to within 0.01 eV.", "Spin–orbit coupling doesn't change the gap in r²SCAN on this structure, and so is taken not to change HSE06's."], "on_the_method": {"known_error": "In our tests on 19 halides to which it gave over 6 eV, HSE06 was 2 eV narrower than the measured gap on average."}}, "run_times": {"this_property": ["HSE06 single point with band energies (42 atoms, 12 k-points, bands at 6 k-points): 42 s on 16 vCPUs (AMD EPYC).", "r²SCAN+SOC single point with band energies (42 atoms, 18 k-points, with a search for the band edges over many further k-points): 49 s on 16 vCPUs (AMD EPYC).", "Together these used 24 vCPU-minutes.", "Of these, the runs added for a study of the band edges with spin–orbit coupling (methods run: r²SCAN+SOC) used 13 vCPU-minutes.", "A calculation may also rest on runs that weren't added for it."]}}